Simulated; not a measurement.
{"formula": "MgVO3", "space_group": "Cmcm", "property": "vacancy", "of": {"defect": "O vacancy", "site": ["O", "4c", 0, 0.2663, 0.25], "charge": 0}, "method": {"name": "r²SCAN+U (U = 1 eV on V) supercell, relaxed in a fixed cell", "program": "dft"}, "notes": ["It is in an antiferromagnetic supercell of 80 atoms that repeats every 10.5 Å.", "With a U, the energy of elemental O has a shift that is fitted to measured formation enthalpies.", "In the compound the chemical potential of O is at most its element's, and wherever it is lower, the vacancy costs less by as much.", "Only the neutral defect was calculated, though in a crystal with a gap a charged one may cost less.", "An element's sites are numbered in the order in which the structure lists them.", "The remaining notes are on the crystal's structure and ground state.", "r²SCAN+U can choose the wrong magnetic order, or give one to a crystal that really has none.", "A U can give moments to a compound with one d electron that really has none, as it does the metal SrVO₃, and VO₂, whose ions really pair."], "caution": "The crystal's structure or ground state is in some doubt; see the notes after the results.", "structure": {"cell": {"a": 5.258, "b": 10.104, "c": 5.229}, "sites": [["Mg", "4c", 0, 0.0743, 0.25], ["V", "4c", 0, 0.4294, 0.25], ["O", "4c", 0, 0.2663, 0.25], ["O", "8e", 0.2623, 0, 0]], "relaxed_in": "r²SCAN+U (U = 1 eV on V)", "starting_structure": "a measured one from the Crystallography Open Database"}, "values": {"formation_energy_with_its_atom_put_in_its_element_eV": 5.84, "element_as": "O₂'s fitted energy", "change_of_net_moment_muB": 2.0}, "ground_state": {"method": "r²SCAN+U", "program": "dft", "energy_above_hull_meV_per_atom": 0, "magnetic_order": "antiferromagnetic", "kind_of_order_is_decided_in_this_method": false}, "notes_on_the_results": {"notes": ["Of the sites that DFT relaxed, the cheapest is O1.", "Relaxing moves the nearest atoms: 1 V by 0.04 Å outwards; 1 Mg by 0.07 Å outwards.", "The crystal's gap in r²SCAN+U is 2.53 eV, and the vacancy leaves 2.0 electrons in it, about 0.8 eV above the valence band. Its empty levels lie down to about 0.2 eV under the conduction band.", "Taken as a simple anion's, the vacancy frees two electrons. A U can hold them on single atoms, so relaxations were started with them on chosen atoms, and with none chosen. In the lowest, they go mainly to 1 V at 1.6 Å from the empty site. The moment within that atom's sphere is 1.8 μB, against 0.7 in the crystal. Of the three starts, one ended in that state. The start on 1 V at 1.6 Å and 1 V at 4.3 Å ended with them partly on 1 V at 1.6 Å, 0.09 eV higher. The start with none chosen ended with them partly on 1 V at 1.6 Å, 0.09 eV higher. Other placements may be lower.", "A learned potential (PET-OMat) gave DFT its first guesses, and found no other low minimum by pushing the atoms around this vacancy. Also relaxed: O2, 0.10 eV higher (its largest move is O's 0.28 Å and its highest filled level lies about 0.6 eV above the valence band); another O2, 0.10 eV higher (its largest move is O's 0.28 Å and its highest filled level lies about 0.6 eV above the valence band).", "The remaining notes are on the crystal's structure and ground state.", "The crystal's relaxation began in space group Cmc2_1 with 10 atoms in the primitive cell, and ended within 0.03 Å of the higher symmetry of space group Cmcm.", "The magnetic order is undecided, since the lowest states are too close to rank with confidence.", "The gap depends on the order: in r²SCAN+U and on the same k-points, another state, with a net moment of 1.0 μB per formula unit, has a gap that is 0.14 eV narrower."]}, "run_times": {"this_property": ["The learned potential PET-OMat, relaxations of a supercell with a vacancy (79 atoms, 3 defect positions): 3.3 min on 16 vCPUs (AMD EPYC).", "r²SCAN+U relaxation in a fixed cell, 12 runs (5 k-points, spin-polarised): from 55 s to 1.7 min (both of those: 79 atoms, 6 steps) on 16 vCPUs (AMD EPYC), summing to 16 min.", "r²SCAN+U single point (20 atoms, 20 k-points, spin-polarised): 14 s on 4 vCPUs (AMD EPYC).", "r²SCAN+U single point, 6 runs (spin-polarised): from 11 s (20 atoms, 80 k-points) to 2.2 min (79 atoms, 20 k-points) on 16 vCPUs (AMD EPYC), summing to 9.8 min.", "Together these used 7.8 vCPU-hours.", "Its runs, timed or not, include those on the perfect crystal, but not any shared ones behind its element's energy."]}}